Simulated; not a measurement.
{"formula": "Mg7Si4O14(OH)2", "space_group": "C2", "property": "relaxed structure and ground state", "method": {"name": "SCAN", "program": "VASP 6.6.1", "in_general": "The crystal is relaxed with density functional theory in VASP, a plane-wave PAW code, using SCAN, a meta-GGA functional, with spin. DFT starts from a learned potential's guess (PET-MAD or PET-OMat) where that lies near the starting structure, and from the starting structure too where the guess goes far. A few collinear magnetic orders are tried wherever a moment survives, and the relaxation keeps the starting symmetry unless such an order lowers it. All this is at 0 K, for perfectly ordered crystals, without zero-point energy, spin–orbit coupling, a Hubbard U or long-range dispersion forces. VASP gives the energies, forces and stresses, and our own optimiser moves the atoms and the cell, with the stress corrected for the finite cutoff.", "caveats": ["Real hydrous wadsleyite has its Mg vacancies mostly on one site, at random, with H on the O beside them. This is an ordered model of it."]}, "values": {"volume_Å3_per_atom": 9.19, "density_g_per_cm3": 3.37, "formation_energy_eV_per_atom": -2.879, "band_gap_eV": 5.37, "least_direct_gap_eV": 5.37, "magnetic_order": "none"}, "structure": {"cell": {"a": 10.149, "b": 11.556, "c": 5.648, "beta": 126.38}, "sites": [["Mg", "2a", 0, 0, 0], ["Mg", "2a", 0, 0.2683, 0], ["Mg", "2b", 0, -0.0077, 0.5], ["Mg", "4c", 0.2215, 0.6339, 0.9798], ["Mg", "4c", 0.2286, 0.378, -0.0489], ["H", "4c", 0.0673, 0.1692, 0.4117], ["Si", "4c", 0.1369, 0.5047, 0.3818], ["Si", "4c", 0.1337, 0.7609, 0.3881], ["O", "4c", 0.0102, 0.3996, 0.2509], ["O", "4c", 0.004, 0.8691, 0.2528], ["O", "4c", 0.018, 0.1286, 0.768], ["O", "4c", 0.0339, 0.6324, 0.2869], ["O", "4c", 0.2491, 0.5069, 0.2593], ["O", "4c", 0.2512, 0.5085, 0.7437], ["O", "4c", 0.2411, 0.7539, 0.2631], ["O", "4c", 0.2475, 0.7595, 0.7492]], "relaxed_in": "SCAN", "starting_structure": "a guess, made by putting two H in place of one Mg in eight in wadsleyite from the Crystallography Open Database", "before_relaxation": {"space_group": "C2", "cell": {"a": 10.033, "b": 11.438, "c": 5.7, "beta": 124.62}, "sites": [["Mg", "2a", 0, 0, 0], ["Mg", "2a", 0, 0.245, 0], ["Mg", "2b", 0, 0, 0.5], ["Mg", "4c", 0.2203, 0.6225, 0.9703], ["Mg", "4c", 0.25, 0.3725, 0], ["H", "4c", 0.0591, 0.1629, 0.3849], ["Si", "4c", 0.1331, 0.4923, 0.3831], ["Si", "4c", 0.1331, 0.7527, 0.3831], ["O", "4c", 0.0054, 0.3827, 0.2554], ["O", "4c", 0.0054, 0.8623, 0.2554], ["O", "4c", 0.0331, 0.1225, 0.7831], ["O", "4c", 0.0331, 0.6225, 0.2831], ["O", "4c", 0.2425, 0.4951, 0.2538], ["O", "4c", 0.2425, 0.4951, 0.7312], ["O", "4c", 0.2425, 0.7499, 0.2538], ["O", "4c", 0.2425, 0.7499, 0.7312]]}}, "notes_on_the_results": {"notes": ["Relaxed Mg₇Si₄O₁₄(OH)₂: space group C2, 29 atoms in the primitive cell, 9.19 Å³ per atom, 3.37 g/cm³", "Neighbours: Mg1 and Mg3 have 6 O at 2.01 to 2.12 Å [MgO₆ octahedron, angles 83 to 97°]. Mg2, Mg4 and Mg5 have 6 O at 1.99 to 2.25 Å [MgO₆ octahedron, uneven bonds, angles 79 to 108°]. H has 1 O at 0.98 Å, and faces 1 O at 1.97 Å (O–H···O 169°). Si1 and Si2 have 4 O at 1.60 to 1.70 Å [SiO₄ tetrahedron, angles 103 to 113°]. O1 and O7 have 1 Si at 1.60 to 1.61 Å and 2 Mg at 1.99 to 2.04 Å. O2, O5, O6 and O8 have 1 Si at 1.64 to 1.65 Å and 3 Mg at 2.00 to 2.25 Å. O3 has 1 H at 0.98 Å and 4 Mg at 2.06 to 2.15 Å. O4 has 2 Si at 1.69 and 1.70 Å (121° apart) and 1 Mg at 2.09 Å. The shortest Mg–Mg distance is 2.80 Å, Si–Si 2.96 Å and Mg–Si 3.13 Å.", "DFT ends in this structure both from the starting structure and from a learned potential's guess.", "Formation energy: −2.879 eV per atom, from hcp Mg (space group P6_3/mmc), H₂ molecules, Si (space group Fd-3m) and O₂ molecules.", "Magnetism: no moments survive from a start with parallel spins.", "Band gap (SCAN): 5.37 eV, direct, at Γ."]}, "run_times": {"this_calculation": ["The learned potential PET-MAD, first guess at the structure, which DFT may not use (29 atoms): 25 s on 4 vCPUs (AMD EPYC).", "VASP, SCAN single point, 2 runs (29 atoms, 24 k-points, spin-polarised, light settings): 7.2 to 7.8 min each on 4 vCPUs (AMD EPYC).", "VASP, SCAN single point (29 atoms, 90 k-points): 4.9 min on 16 vCPUs (AMD EPYC).", "The learned potential PET-OMat, finite-difference Hessian to precondition DFT's relaxation, 2 runs (29 atoms): 23 to 26 s each on 4 vCPUs (AMD EPYC).", "VASP, SCAN relaxation, 2 runs (29 atoms): 3.0 min (24 k-points, 3 steps) and 4.8 min (12 k-points, 7 steps) on 16 vCPUs (Intel Xeon).", "VASP, SCAN single point with band energies (29 atoms, 36 k-points, bands at 87 k-points): 14 min on 16 vCPUs (AMD EPYC).", "Together these used 8.1 vCPU-hours."]}}